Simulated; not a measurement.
{"formula": "Pd3Cu4Ag", "space_group": "I4/mmm", "property": "electric field gradients and quadrupole couplings", "method": {"name": "r²SCAN", "program": "our DFT code", "known_error": "In our tests on 74 crystals, 83 quadrupole couplings of various elements lay typically 10% from the measured ones, and within 25% four times in five, though small ones can be far off."}, "notes": ["The gradients are for atoms at rest. Vzz is the tensor's principal value of largest size. A coupling is the size of eQVzz/h, for the isotope's tabulated quadrupole moment Q (Stone, IAEA, INDC(NDS)-0833, 2021). A site's number counts its element's sites in the structure's order."], "caution": "Some of these results are doubtful; see the notes after them.", "values": {"sites": {"Pd1": {"Vzz_1e21_V_per_m2": -2.17, "asymmetry": 0.0, "isotope": "105Pd", "quadrupole_coupling_size_MHz": 34.6, "highest_NQR_line_MHz": 10.4}, "Pd2": {"Vzz_1e21_V_per_m2": 1.09, "asymmetry": 0.0, "isotope": "105Pd", "quadrupole_coupling_size_MHz": 17.3, "highest_NQR_line_MHz": 5.2}, "Cu": {"Vzz_1e21_V_per_m2": -0.56, "asymmetry": 0.65, "Vzz_axis": "at right angles to c", "isotope": "63Cu", "quadrupole_coupling_size_MHz": 2.97, "highest_NQR_line_MHz": 1.58}, "Ag": {"Vzz_1e21_V_per_m2": -0.05, "asymmetry": 0.0}}}, "structure": {"cell": {"a": 4.235, "c": 12.01}, "sites": [["Pd", "2a", 0, 0, 0], ["Pd", "4e", 0, 0, 0.2491], ["Cu", "8g", 0, 0.5, 0.1277], ["Ag", "2b", 0, 0, 0.5]], "relaxed_in": "r²SCAN", "starting_structure": "a calculated one from the Alexandria database"}, "ground_state": {"method": "r²SCAN", "program": "our DFT code", "energy_above_hull_meV_per_atom": 13, "magnetic_order": "none"}, "notes_on_the_results": {"notes": ["By Löwdin's projections, Cu's d orbitals hold 9.80 electrons, and dxy + dx²−y² − (dxz + dyz)/2 − dz² is +0.01, with z along the axis of Vzz. These counts move charge from anions to cations, so they compare only between sites with like neighbours, and to about 0.03 electron. A positive imbalance makes Vzz more positive, but uneven p orbitals, which aren't counted, often outweigh it.", "The gradient at Pd1 and Pd2 is what is left of large parts that cancel. In our repeats of gradients over 0.3 × 10²¹ V/m² that passed our other checks, our DFT code's and VASP's sizes differed by over a quarter at 3 of 36 sites of Pd and 12 of 55 of Pt.", "At Pd1, Pd2 and Ag, a coarser mesh of k-points may change the gradient by up to a quarter, or by 0.04 × 10²¹ V/m² where it is small."]}, "run_times": {"this_property": ["Our DFT code, r²SCAN single point with electric field gradients (8 atoms, 4,000 k-points): 22 s on 16 vCPUs (AMD EPYC).", "Our DFT code, r²SCAN single point with electric field gradients (8 atoms, 1,728 k-points): 36 s on 4 vCPUs (AMD EPYC).", "Our DFT code, r²SCAN single point (8 atoms, 800 k-points): 23 s on 4 vCPUs (AMD EPYC).", "Together these used 9.8 vCPU-minutes."]}}